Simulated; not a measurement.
{"what": "The least recoil energy that knocks N off a surface, as in sputtering and in the ion step of plasma atomic layer etching", "surface": "AlN(0001), with OH on three in four of the top Al atoms and H₂O on the rest", "kick": "It's given to the N atom, along the outward normal.", "series": "Other records change the material, its ending, the modifier, its coverage, the kicked atoms or the angle.", "method": "Born–Oppenheimer molecular dynamics in plane-wave PAW DFT, with r²SCAN in VASP, a cutoff of 400 eV and no dipole correction. It has Γ alone, Gaussian smearing of 0.08 eV, whose free energy it follows, and the PAW files Al, H, N and O.", "search": "The kicked atoms are given one common velocity, and the rest start still, at 0 K. Velocity Verlet moves them on VASP's forces, with no thermostat and a time step that keeps each move under about 0.1 Å. As bonds stretch, the electrons are solved again from spin-polarised starts, and a lower state is taken. A trial near the threshold then goes back to about where that state became the lower. The energy that it still gains is added to the outward motion of the kicked atoms and their ligands. A trial ends once the leading atom has turned back, or has come clear, with whatever it carries, by 2.5 Å more than the covalent radii's sum and at least 4 Å, or by 0.8 Å less once it's over the whole slab and pulled by under 0.2 eV/Å. One that does neither in 1.6 ps or 700 steps, or that nears the slab's next image, counts as not leaving. One that is clear counts as leaving if it has energy to spare. That is its kinetic energy along the normal, less the binding that remains and the numerical drift of the total energy, of which a hot molecule, or one with atoms that weren't kicked, is charged only its rise's share. The binding comes from the slab and the fragment calculated apart, each neutral and as it stands. Kicks are tried until one that takes it off and one that doesn't lie within 6%. That assumes that a stronger kick never does less, which can fail where the atom runs into others or can take them with it. Where that seemed likely, a weaker kick was tried too.", "limits": "This is one site and one direction, and counts only the first flight. What leaves is taken to be neutral, and the electrons stay in their lowest state that was found. Their total spin is free to change, which a real flight may be too quick for, and would then cost more. There are no vibrations, which would spread the threshold, and no spin–orbit coupling, which would lower it for a heavy open-shell atom. It isn't the ion energy at which sputtering begins, since an ion passes on only part of its energy, and that has to be turned outwards.", "check_against_measurements": "Three thresholds in r²SCAN were checked against electron-beam damage. A threshold's largest part is the energy to free an atom, which was checked by 24 elements' cohesive energies, without zero-point or spin–orbit terms. In r²SCAN those are a mean of 0.36 eV (6%) off, and the differences between elements 0.51 eV (25%), of which 94% have the right sign. The three thresholds meet the marks that were set beforehand, and those differences miss theirs, of 20%. Neither check has a surface of this sort, so it's unchecked.", "slab": "Al₄₈H₂₄N₄₈O₁₂, over 100 Å². The slab was cut from the bulk crystal, with 4 bilayers, and H on three in four of the back's N atoms, which fills its bands. The lowest 2 bilayers and those H are held. The top's arrangement is the lowest in DFT of several that annealing with the learned potential PET-MAD-S proposed. The slab is undoped, so the field of the crystal's spontaneous polarisation isn't screened by carriers. Its lowest empty level lies at its back, which narrows its gap and can take an adsorbate's electron. A search found a rearranged form of the unmodified surface that r²SCAN+rVV10 puts 2.12 eV a cell lower, which wasn't used. Its lattice is r²SCAN+rVV10's, from our DFT code. Its free atoms were relaxed in r²SCAN in VASP, to a largest force of 0.03 eV/Å.", "threshold_in_r²SCAN": {"eV": 15.7, "between_eV": [15.47, 16.32], "found": "where the spare energy vanishes, by interpolation", "the_N_leaves_just_above_it_as": "N", "ratio_to_the_frozen_removal_energy": 1.37}, "the_kicked_atoms": {"about": "In r²SCAN, before the kick. Bonds are judged by distance, up to 1.25 times the covalent radii's sum, but none is counted between a compound's cations, and only one for an H on a non-metal. Bader's charges scatter by about 0.1 e between like atoms.", "kicked_mass_Da": 14.0, "depth_of_the_N_under_the_highest_atom_Å": 2.87, "bonds_to_the_rest_Å": {"N–Al": [1.89, 1.9, 1.9, 1.91]}, "in_the_way": "Going straight, a kicked N would pass 1.19 Å from H 106. They're 3.07 Å apart at rest, and their covalent radii sum to 1.02.", "Bader_charges_e": {"the_kicked_N": -2.39, "mean_of_the_atoms_that_hold_it": {"Al": 2.41}}, "the_slab's_gap_on_these_k_points_eV": 3.88}, "frozen_removal_energy": {"about": "The energy to take the kicked atoms far away with every atom frozen, theirs and the slab's, as single points on the r²SCAN structure. The slab and the free atoms are each neutral, and each the lowest that a few starting spins led to. The other methods start from r²SCAN's electronic states, and only rVV10 has long-range dispersion. Nothing relaxes, so it's more than a desorption energy.", "eV": {"r²SCAN": 11.44, "r²SCAN+rVV10": 11.52, "PBEsol": 11.41, "RPBE": 10.5, "HSE06": 11.29}, "the_methods": "agree that it costs energy", "spread_eV": 1.01, "spread_%_of_r²SCAN's": 8.9, "moments_in_r²SCAN_μB": {"free N": 3, "the slab that is left": 1.0}}, "trials_in_r²SCAN": [{"kick_eV": 15.47, "outcome": "N comes clear, but would fall back", "after_fs": 174, "steps_calculated": 146, "highest_rise_Å": 5.84, "kinetic_energy_along_the_normal_eV": 0.14, "binding_that_remains_eV": 0.15, "spare_eV": -0.38, "gained_by_changes_of_spin_state_eV": 0.07, "drift_of_the_total_energy_%_of_the_kick": 2.4}, {"kick_eV": 16.32, "outcome": "N leaves", "after_fs": 90, "steps_calculated": 83, "highest_rise_Å": 5.74, "kinetic_energy_along_the_normal_eV": 1.45, "binding_that_remains_eV": 0.06, "spare_eV": 1.21, "gained_by_changes_of_spin_state_eV": 0.09, "drift_of_the_total_energy_%_of_the_kick": 1.1}], "the_slowest_flight_that_left": {"about": "In r²SCAN, after the kick of 16.32 eV. The rise, the kinetic energy and the pull are along the normal, for the centre of mass of the kicked atoms with any ligands that hung on them, less any that have broken away. Their moment is that within the PAW spheres, which hold only part of it.", "columns": ["fs", "rise_Å", "kinetic_energy_eV", "the_cell's_potential_energy_eV", "pull_back_eV_per_Å", "moment_μB"], "rows": [[3.66, 0.54, 14.59, 1.74, 5.03, 0.0], [7.65, 1.07, 11.4, 4.81, 7.24, 0.0], [11.51, 1.51, 7.47, 8.35, 10.55, 0.0], [17.58, 2.04, 4.02, 10.64, 3.93, 0.9], [25.24, 2.56, 2.92, 10.84, 1.54, 1.17], [33.28, 3.04, 2.3, 11.67, 1.07, 1.41], [41.99, 3.51, 1.92, 12.31, 0.57, 1.62], [52.49, 4.03, 1.69, 12.69, 0.31, 1.7], [62.86, 4.52, 1.57, 13.19, 0.22, 1.78], [74.76, 5.06, 1.49, 13.66, 0.1, 1.87], [85.64, 5.55, 1.46, 13.52, 0.07, 1.88]], "hardest_pull_eV_per_Å": 10.55, "at_a_rise_of_Å": 1.51, "as_N_comes_clear": {"angle_from_the_normal_deg": 18, "kinetic_energy_of_its_sideways_motion_eV": 0.15, "kinetic_energy_of_the_slab_eV": 1.57, "largest_move_of_an_atom_of_the_slab_Å": 1.13}}, "least_energy_of_a_particle_that_could_give_the_kick": {"about": "By the kinematics of one elastic head-on collision, from the r²SCAN threshold. They hold only for one direct hit from behind the atom, as by an electron that has crossed a thin foil, and aren't thresholds for a plasma's ions.", "an_ion_eV": {"He": 22.7, "Ne": 16.2, "Ar": 20.4, "Kr": 31.9, "Xe": 45.0}, "an_electron_keV": 91.8}, "tests_of_the_method": {"The frozen removal energy in r²SCAN on a shifted 2×2 mesh": {"eV": 11.58, "difference_eV": 0.13, "difference_%": 1.2}}, "structure": {"about": "In Å, with atoms counted from 0.", "cell": [[10.752, 0.0, 0.0], [-5.376, 9.311, 0.0], [0.0, 0.0, 25.4]], "symbols": ["N", "N", "N", "N", "N", "N", "N", "N", "N", "N", "N", "N", "Al", "Al", "Al", "Al", "Al", "Al", "Al", "Al", "Al", "Al", "Al", "Al", "N", "N", "N", "N", "N", "N", "N", "N", "N", "N", "N", "N", "Al", "Al", "Al", "Al", "Al", "Al", "Al", "Al", "Al", "Al", "Al", "Al", "N", "N", "N", "N", "N", "N", "N", "N", "N", "N", "N", "N", "Al", "Al", "Al", "Al", "Al", "Al", "Al", "Al", "Al", "Al", "Al", "Al", "N", "N", "N", "N", "N", "N", "N", "N", "N", "N", "N", "N", "Al", "Al", "Al", "Al", "Al", "Al", "Al", "Al", "Al", "Al", "Al", "Al", "H", "H", "H", "H", "H", "H", "H", "H", "H", "O", "H", "H", "O", "H", "O", "H", "O", "H", "O", "H", "O", "H", "H", "O", "H", "O", "H", "H", "O", "H", "O", "H", "O", "H", "O", "H"], "positions": [[-0.896, 4.656, 3.023], [-0.898, 7.76, 3.023], [-3.583, 9.31, 3.023], [1.793, 3.105, 3.023], [1.793, 6.206, 3.023], [4.48, 1.552, 3.023], [4.478, 4.656, 3.023], [4.48, 7.759, 3.023], [7.169, 0.002, 3.023], [7.169, 3.102, 3.023], [-3.583, 6.209, 3.023], [9.854, 1.552, 3.022], [-1.755, 6.144, 3.587], [3.62, 0.064, 3.588], [0.896, 1.552, 3.617], [0.823, 4.656, 3.587], [0.896, 7.76, 3.617], [3.621, 3.04, 3.587], [3.62, 6.271, 3.587], [3.621, 9.248, 3.588], [6.199, 1.552, 3.587], [6.272, 4.655, 3.618], [6.199, 7.759, 3.588], [-1.756, 3.167, 3.588], [-1.792, 6.208, 5.482], [3.584, 0.0, 5.482], [0.896, 1.552, 5.482], [0.896, 4.656, 5.482], [0.896, 7.759, 5.482], [3.584, 3.104, 5.482], [3.584, 6.208, 5.482], [8.96, 0.0, 5.482], [6.272, 1.552, 5.482], [6.272, 4.656, 5.482], [-4.48, 7.759, 5.482], [-1.792, 3.104, 5.482], [-0.896, 4.656, 6.071], [-0.896, 7.759, 6.071], [1.792, 0.0, 6.071], [1.792, 3.104, 6.071], [1.792, 6.208, 6.071], [4.48, 1.552, 6.071], [4.48, 4.656, 6.071], [4.48, 7.759, 6.071], [7.168, 0.0, 6.071], [7.168, 3.104, 6.071], [-3.584, 6.208, 6.071], [-0.896, 1.552, 6.071], [-0.883, 4.65, 7.957], [-0.897, 7.761, 7.959], [1.781, 0.008, 7.951], [1.797, 3.105, 7.961], [1.788, 6.212, 7.965], [4.485, 1.554, 7.958], [4.481, 4.655, 7.959], [4.484, 7.755, 7.95], [1.79, 9.305, 7.962], [7.16, 3.11, 7.955], [7.172, 6.197, 7.95], [9.847, 1.556, 7.948], [-1.787, 6.193, 8.559], [3.576, 0.01, 8.547], [0.88, 1.565, 8.559], [0.904, 4.653, 8.592], [0.892, 7.758, 8.573], [3.59, 3.103, 8.586], [3.587, 6.207, 8.571], [3.592, 9.306, 8.556], [6.277, 1.556, 8.571], [6.268, 4.657, 8.585], [6.276, 7.749, 8.549], [8.951, 3.11, 8.57], [-1.772, 6.19, 10.435], [3.551, 0.006, 10.431], [0.856, 1.563, 10.432], [0.925, 4.651, 10.495], [0.871, 7.769, 10.478], [3.603, 3.089, 10.479], [3.587, 6.218, 10.451], [3.593, 9.295, 10.435], [6.287, 1.543, 10.463], [6.266, 4.67, 10.467], [-4.459, 7.748, 10.426], [8.937, 3.117, 10.445], [-0.887, 4.634, 11.086], [-0.931, 7.757, 10.982], [1.755, 0.011, 10.963], [1.801, 3.07, 11.084], [1.806, 6.22, 11.072], [4.489, 1.523, 11.075], [4.475, 4.669, 11.083], [4.504, 7.756, 11.056], [1.809, 9.308, 11.006], [7.154, 3.12, 11.088], [-3.565, 6.208, 11.059], [9.812, 1.561, 11.052], [-0.886, 7.76, 2.001], [1.787, 0.009, 2.001], [1.787, 3.095, 2.001], [1.786, 6.216, 2.001], [4.49, 4.656, 2.001], [1.787, 9.302, 2.001], [7.163, 3.113, 2.0], [7.163, 6.198, 2.001], [-0.886, 1.552, 2.0], [-0.944, 4.507, 12.829], [-0.233, 4.924, 13.33], [7.648, 2.862, 13.368], [-1.201, 7.819, 12.806], [-1.181, 8.78, 13.093], [1.518, 0.075, 12.797], [-4.727, 8.905, 13.025], [1.795, 2.703, 12.813], [1.521, 1.051, 13.059], [1.87, 6.483, 12.828], [2.609, 6.015, 13.252], [4.531, 1.134, 12.799], [5.243, 1.566, 13.293], [5.088, 4.355, 13.302], [4.363, 4.795, 12.834], [2.539, 3.051, 13.322], [4.706, 7.903, 12.811], [4.953, 7.063, 13.227], [8.241, 0.166, 13.133], [2.014, 9.064, 12.836], [2.012, 8.047, 13.024], [6.921, 3.195, 12.83], [-3.095, 5.565, 13.24], [-3.37, 6.394, 12.818], [-2.081, 7.326, 13.016], [9.553, 1.482, 12.794], [-0.949, 2.31, 13.236]], "held_atoms": [0, 1, 2, 3, 4, 5, 6, 7, 8, 9, 10, 11, 12, 13, 14, 15, 16, 17, 18, 19, 20, 21, 22, 23, 24, 25, 26, 27, 28, 29, 30, 31, 32, 33, 34, 35, 36, 37, 38, 39, 40, 41, 42, 43, 44, 45, 46, 47, 96, 97, 98, 99, 100, 101, 102, 103, 104], "kicked_atoms": [75], "direction_of_the_kick": [0, 0, 1], "moves_of_over_0.2_Å_by_the_end_of_the_trial_at_16.32_eV": {"N 75": [1.15, -0.15, 5.74], "Al 84": [-0.25, -0.01, 0.27], "Al 87": [0.1, -0.12, 0.44], "Al 88": [0.07, 0.09, 0.38], "O 105": [-0.57, -0.04, 0.31], "H 106": [-1.0, 0.15, 0.5], "H 107": [-0.5, 0.42, 0.06], "H 109": [0.21, 0.1, 0.02], "O 110": [0.1, -0.42, -0.02], "H 111": [-0.24, -0.67, -0.04], "O 112": [0.43, -0.4, 0.36], "H 113": [0.15, -0.49, 0.12], "O 114": [0.32, 0.52, 0.26], "H 115": [0.05, 0.44, 0.49], "O 116": [0.24, -0.17, 0.03], "H 117": [0.36, -0.2, -0.12], "H 118": [-0.14, -0.13, 0.11], "H 120": [0.59, -0.94, 0.15], "O 121": [0.15, -0.18, 0.04], "H 122": [0.03, -0.29, -0.11], "H 123": [0.13, 0.8, -0.1], "O 124": [0.03, 0.69, 0.04], "H 125": [0.15, 0.7, 0.22], "O 126": [-0.39, -0.28, -0.06], "O 128": [-0.19, 0.07, 0.01], "H 129": [-0.03, 0.32, 0.12]}}, "run_times": ["r²SCAN relaxation in VASP (132 atoms): 327 s on 32 vCPUs (AMD EPYC).", "single point in VASP (r²SCAN), 6 runs (131 to 132 atoms): 52 to 611 s each on 32 vCPUs (AMD EPYC, Intel Xeon).", "single points of a free atom or molecule in VASP, in several spin states (r²SCAN) (1 atoms): 18 s on 16 vCPUs (AMD EPYC).", "a leg of a r²SCAN trajectory in VASP, 4 runs (132 atoms): 948 to 4,637 s each on 32 vCPUs (AMD EPYC).", "single points in VASP (r²SCAN, r²SCAN+rVV10, PBEsol, RPBE), 2 runs (131 to 132 atoms): 120 to 295 s each on 32 vCPUs (AMD EPYC).", "single points of a free atom or molecule in VASP, in several spin states (r²SCAN, r²SCAN+rVV10, PBEsol, RPBE) (1 atoms): 28 s on 16 vCPUs (AMD EPYC).", "r²SCAN single point in VASP, with Bader's charges by critic2 (132 atoms): 109 s on 32 vCPUs (AMD EPYC).", "single points in VASP (r²SCAN, HSE06), 2 runs (131 to 132 atoms): 367 to 802 s each on 32 vCPUs (AMD EPYC).", "single points of a free atom or molecule in VASP, in several spin states (r²SCAN, HSE06) (1 atoms): 52 s on 16 vCPUs (AMD EPYC)."]}